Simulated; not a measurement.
{"formula": "MgZn2MnO4", "space_group": "I-42m", "property": "orbital make-up of the electronic states", "method": {"name": "r²SCAN+U (U = 1.7 eV on Mn), with Löwdin's projections of the states", "program": "our DFT code", "known_error": "In our tests on eleven compounds of Cr to Ni, VASP's U, which acts on other orbitals than our DFT code's, gave the d states 1 to 9 points more of the valence edge, in one made the lowest empty state another band's, and moved the d states' centre up by up to 0.4 eV and the anion's p down by up to 0.6 in the five where those were compared, while another choice of orbitals often changes a share by 10 to 60% of itself."}, "notes": ["Our DFT code projects the states on free atoms' orbitals, made orthogonal by Löwdin's method, and our own script averages over energy, so counts and shares are approximate.", "A shell's centre is the mean energy of the middle 80% of its filled states, over all its element's atoms, and its marks are the means around their 10% and 90% points. Its count includes its share of the bonds, so a formally empty shell has one too.", "What a shell has below the lowest energy that is counted, as in the 2s bands of N, O and F, is left out, so its count can be short.", "In our tests against measurement (in arXiv:1505.05245 and arXiv:2007.11150), r²SCAN put the d states of Zn and Cd 1.6 to 3.2 eV too high.", "Energies are from the valence-band top, and states are counted down to −12 eV, or −17 for Zn 3d. A shell may have gaps between its marks, so its centre is a mean and needn't be a level. Weight in a distant band can pull a mark far out, and the centre too.", "The U lowers the filled states of the shell that it acts on and raises the empty ones, so these figures depend on its size.", "The shares of the highest filled and the lowest empty state are means over any states that are degenerate with them. Those within 0.3 eV can differ, since a flatter band nearby can outweigh that state.", "The remaining notes are on the crystal's structure and ground state.", "In our tests on oxides of divalent Mn or Ni, the gap in r²SCAN with a U was mostly too narrow, by up to 1.8 eV.", "r²SCAN+U can choose the wrong magnetic order, or give one to a crystal that really has none."], "caution": "Some of these results are doubtful; see the notes after them.", "structure": {"cell": {"a": 4.625, "c": 9.12}, "sites": [["Mg", "2a", 0, 0, 0], ["Zn", "4d", 0, 0.5, 0.25], ["Mn", "2b", 0, 0, 0.5], ["O", "8i", 0.2415, 0.2415, 0.1275]], "relaxed_in": "r²SCAN+U (U = 1.7 eV on Mn)", "starting_structure": "a calculated one from the Alexandria database"}, "values": {"filled_shells": {"Zn 3d": {"electrons_per_atom": 9.9, "centre_eV": -5.09, "lower_mark_eV": -5.9, "upper_mark_eV": -2.6}, "Mn 3d": {"electrons_per_atom": 5.2, "centre_eV": -2.07, "lower_mark_eV": -4.6, "upper_mark_eV": -0.2}, "O 2p": {"electrons_per_atom": 5.4, "centre_eV": -3.27, "lower_mark_eV": -5.8, "upper_mark_eV": -1.1}}, "shares_within_0.3_eV_of_the_valence_band_top_percent": {"O 2p": 50, "Mn 3d": 43, "Zn 3d": 4, "the rest": 3}, "shares_within_0.3_eV_of_the_conduction_band_bottom_percent": {"O 2p": 7, "Mn 3d": 1, "the rest": 92}, "shares_of_the_highest_filled_state_percent": {"O 2p": 53, "Mn 3d": 38, "Zn 3d": 6, "the rest": 3}, "shares_of_the_lowest_empty_state_percent": {"O 2p": 2, "the rest": 98}}, "ground_state": {"method": "r²SCAN+U", "program": "our DFT code", "energy_above_hull_meV_per_atom": 50, "magnetic_order": "antiferromagnetic"}, "notes_on_the_results": {"notes": ["The rest of the states lies in shells that aren't named, such as most elements' outer s, or in no orbital, as between the atoms. At the conduction-band bottom it is so large that the named shells are a poor description. Most metals' empty p shells aren't projected on, so their neighbours' counts and shares take in part of that weight."]}, "run_times": {"this_property": ["Our DFT code, r²SCAN+U single point with density of states (16 atoms, 100 k-points, 1,089-point k-mesh for the density of states, spin-polarised): 71 s on 16 vCPUs (AMD EPYC)."]}}